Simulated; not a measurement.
{"molecule": "InMe", "what": "The cross section and rate for the ionisation of methylindium by electrons, with its polarisability, in the gas", "formula": "CH3In", "ligands": {"Me": "methyl"}, "about": "Each species is calculated as one molecule in vacuum, in its lowest form found. Molecules are chosen to fill series, and some have never been made.", "series": ["The ions of MMe, in the gas", "The ions of InX, in the gas", "The ions of InHₙMe, in the gas", "The ions of InMeₙ, in the gas", "The ions of InMeFₙ, in the gas", "The ions of InMeClₙ, in the gas", "The ions of InMeBrₙ, in the gas", "The ions of InMeIₙ, in the gas", "The ions of InMe(NH2)ₙ, in the gas", "The ions of InMe(NMe2)ₙ, in the gas", "The ions of InMe(OH)ₙ, in the gas", "The ions of InMe(OMe)ₙ, in the gas"], "method": {"structure": "The lowest form found of the neutral, a singlet, from starts that the learned potential OrbMol-v2 proposed. It was relaxed in ωB97X-D3(BJ), in PySCF.", "cross_section": "The binary-encounter-Bethe (BEB) model of Kim and Rudd (Phys. Rev. A 50, 3954), a formula with no fitted constant, on the binding and kinetic energies of Hartree–Fock orbitals from PySCF 2.15.1. Those are in def2-TZVP. The level with the largest share (98%) of the orbital that ωB97X-D3(BJ)'s ion lacks is moved to ωB97M-V's vertical ionisation energy, as is any that lies above that, and the others keep Hartree–Fock's energies, which are often too deep. The rates depend strongly on those levels, so they're rougher than the peak. It's the total over all the ions that a collision gives, but leaves out excitation followed by autoionisation. Orbitals of like energies are listed together. Atoms beyond Ne have that basis uncontracted, and SBKJC core potentials, after Huo and Kim (Chem. Phys. Lett. 319, 576). Ionisation from those cores is left out.", "on_G₀W₀'s_levels": "The same sum, on ωB97X-D3(BJ)'s orbitals in that basis, with their binding energies from PySCF's G₀W₀ (density-fitted, by analytic continuation), and with no level moved. Each estimates a band of the photoelectron spectrum, without spin–orbit coupling, though beyond about 20 eV a real band often breaks up into satellites. Levels that DFT puts deeper than 40 eV only keep DFT's energies, and are marked so. A level's make-up is Löwdin's, in the free atoms' orbitals.", "dipole_and_polarisability": "ωB97M-V without its VV10 term, in PySCF, with all electrons in x2c-TZVPPall and diffuse functions. The polarisability is the electronic part alone, from the dipole in small static fields."}, "checks_against_measurements": ["On 13 measured peak cross sections of main-group molecules (etchants, CO2 and halides of Si, Ga, Ge and Sn), BEB on Hartree–Fock's levels is off by a mean of 1.54 Å² (20.6%), and it misses the limits that were set beforehand (20% in values, 50% in their differences, and 85% of those with the right sign). Its mean signed error is -9.8%, and its largest is 3.71 Å². Its differences between related molecules are 38% off, and 10 of the 11 that are clearly not zero have the right sign. On those 13, BEB on G₀W₀'s levels is off by 22.7%, and misses the limits too. On 7 more (alcohols, oxides of nitrogen and C2H2), which are too few to judge, the two are off by 12.5% and 20.6%, or 16.1% and 19.5% with a rough value for SiMe4.", "The rates, and the cross sections away from the peak, aren't checked.", "On 240 measured photoelectron bands up to 20 eV, of 50 small closed-shell molecules with no metal (matched in order), G₀W₀ is off by a mean of 0.24 eV (1.6%) and at most 1.0 eV, which passes the limit of 3% that was set beforehand. On 58 measured first bands of closed shells, many with heavy atoms, G₀W₀ is off by a mean of 0.15 eV (1.3%) and at most 0.5 eV, which passes the limit of 3% that was set beforehand. Radicals' aren't checked.", "On 16 measured polarisabilities (of hydrides, halides, three metallocenes and OsO4), ωB97M-V is off by a mean of 0.31 Å³ (3.6%), which passes the limit of 6% that was set beforehand, as do its trends. It had no case like this one, so this counts as unchecked."], "vertical_ionisation_energy_eV": {"ωB97M-V": 7.56, "PBE0-D3(BJ)": 7.45, "r²SCAN-D4": 7.43, "B2GP-PLYP-D3(BJ)": 7.51, "CCSD(T)": 7.6}, "Hartree–Fock_orbitals_[binding_eV,kinetic_eV,electrons]": [[7.3, 21.5, 2, "moved to the ionisation energy"], [12.2, 21.8, 2], [14.2, 25.2, 4], [24.2, 38.7, 2], [27.3, 121.3, 10], [96.8, 89.6, 6], [144.1, 59.8, 2], [304.2, 435.9, 2]], "BEB_cross_section_Å²": {"8 eV": 0.143, "10 eV": 0.811, "12 eV": 1.39, "15 eV": 2.43, "20 eV": 4.15, "30 eV": 6.13, "50 eV": 7.68, "70 eV": 7.88, "100 eV": 7.52, "200 eV": 5.96, "500 eV": 3.58, "1000 eV": 2.21}, "its_peak": {"eV": 66, "Å²": 7.89}, "BEB_rate_coefficient_for_Maxwellian_electrons_m³_per_s": {"kT = 2 eV": {"value": 8.1e-16, "with_the_methods'_highest_and_lowest_ionisation_energies": [7.9e-16, 8.9e-16]}, "kT = 3 eV": {"value": 4.1e-15, "with_the_methods'_highest_and_lowest_ionisation_energies": [4e-15, 4.4e-15]}, "kT = 5 eV": {"value": 1.8e-14, "with_the_methods'_highest_and_lowest_ionisation_energies": [1.8e-14, 1.9e-14]}, "kT = 10 eV": {"value": 7e-14, "with_the_methods'_highest_and_lowest_ionisation_energies": [6.9e-14, 7.1e-14]}}, "on_G₀W₀'s_levels": {"G₀W₀_levels_[binding_eV,kinetic_eV,electrons,make-up]": [[7.5, 24.7, 2, "35% C 2p, 30% In 5s"], [12.0, 21.6, 2, "58% In 5s, 38% C 2p"], [13.3, 25.8, 4, "58% C 2p, 39% H 1s"], [21.1, 42.3, 2, "45% C 2s, 37% H 1s"], [24.1, 119.3, 10, "98% In 4d"], [84.5, 89.9, 6, "100% In 4p", "DFT's"], [127.6, 60.5, 2, "100% In 4s", "DFT's"], [278.2, 435.5, 2, "99% C 1s", "DFT's"]], "BEB_cross_section_Å²": {"8 eV": 0.137, "10 eV": 0.758, "12 eV": 1.3, "15 eV": 2.48, "20 eV": 4.26, "30 eV": 6.51, "50 eV": 8.21, "70 eV": 8.44, "100 eV": 8.09, "200 eV": 6.44, "500 eV": 3.88, "1000 eV": 2.39}, "its_peak": {"eV": 66, "Å²": 8.44}, "BEB_rate_coefficient_for_Maxwellian_electrons_m³_per_s": {"kT = 2 eV": 7.8e-16, "kT = 3 eV": 4e-15, "kT = 5 eV": 1.8e-14, "kT = 10 eV": 7.3e-14}, "agreement": "Its first level, at 7.54 eV, is within 1% of ωB97M-V's vertical ionisation energy without its spin–orbit shift. Its peak is 7% above that on Hartree–Fock's levels, and its rate at kT = 3 eV is 1% below theirs."}, "in_ωB97M-V": {"dipole_moment_D": 0.13, "mean_polarisability_Å³": 9.9}, "atoms_in_ωB97X-D3(BJ)_Å": "In 0.000 0.000 0.000; C 1.259 -0.948 -1.563; H 0.935 -0.654 -2.568; H 2.311 -0.659 -1.457; H 1.209 -2.041 -1.506", "run_times": ["ωB97X-D3(BJ) relaxations of a neutral species, with its vibrations, and its single points in four functionals and with spin–orbit coupling, and its ions at that structure, its Hartree–Fock orbitals and its dipole in small fields, in PySCF (5 atoms): 114 s on 4 vCPUs (AMD EPYC).", "ωB97X-D3(BJ) single points of a neutral and its cation, with the neutral's Hartree–Fock orbitals and G0W0 levels, in PySCF (5 atoms): 25 s on 4 vCPUs (AMD EPYC)."]}